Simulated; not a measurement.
{"formula": "LaSc2Co", "space_group": "P4/mmm", "property": "plasma frequency and Fermi velocity", "method": {"name": "r²SCAN", "program": "The DFT code and BoltzTraP2 26.3.1", "known_error": "In our tests on 28 metals, its plasma frequencies missed the measured ones by 13% in the median and were mostly too high, most of all in the magnets Fe and FeSn, at 1.7 and 2.6 times the measured."}, "notes": ["BoltzTraP2 interpolated the bands from 528 irreducible k-points. The sums over the Fermi surface are at 300 K, without spin–orbit coupling. The plasma frequency is Drude's, unscreened. All electrons are taken to have one mean free path λ, which isn't calculated. Correlations that make electrons heavier are left out.", "These are the figures of the magnetic order that is given, and can change much with that order.", "The remaining notes are on the crystal's structure and ground state.", "r²SCAN puts the magnetic metals Cr, Fe and Co too low in energy beside many of their compounds, so one that has been made can seem unstable, most of all where that element is among its competing phases.", "r²SCAN can give a metal moments that are too large, or that the real one lacks, and can choose the wrong order."], "values": {"plasma_frequency_eV": 4.25, "rms_fermi_velocity_1e5_m_per_s": 4.34, "resistivity_times_mean_free_path_1e-16_ohm_m2": 12.5, "lowest_plasma_frequency_eV": 2.37, "highest_plasma_frequency_eV": 4.93, "resistivity_times_mean_free_path_along_best_axis_1e-16_ohm_m2": 9.56, "resistivity_times_mean_free_path_along_worst_axis_1e-16_ohm_m2": 32.9, "spin_polarisation_of_current_percent": 21}, "structure": {"cell": {"a": 3.246, "c": 8.752}, "sites": [["La", "1a", 0, 0, 0], ["Sc", "2h", 0.5, 0.5, 0.3296], ["Co", "1b", 0, 0, 0.5]], "relaxed_in": "r²SCAN", "starting_structure": "a calculated one from the Alexandria database"}, "ground_state": {"method": "r²SCAN", "program": "dft", "energy_above_hull_meV_per_atom": 29, "magnetic_order": "ferrimagnetic"}, "notes_on_the_results": {"notes": ["The plasma frequency is 4.93 eV in the ab plane and 2.37 along c, with a root mean square of 4.25.", "The resistivity times λ is 9.56 × 10⁻¹⁶ Ω m² in the ab plane and 32.9 along c, with a harmonic mean of 12.5.", "The mean plasma frequency is 3.30 eV for the majority spin and 2.67 eV for the minority spin, which add in squares. In these sums the two spins have 0.49 and 0.35 states per eV and atom, with root-mean-square velocities of 4.42 and 4.23 × 10⁵ m/s. With one relaxation time, the current's spin polarisation is 21%, in favour of the majority spin."]}, "run_times": {"this_property": ["r²SCAN single point with band energies, 5 runs (4 atoms, 2,312 k-points, spin-polarised): from 13 s (bands at 90 k-points) to 19 s (bands at 320 k-points) on 16 vCPUs (AMD EPYC), summing to 82 s.", "BoltzTraP2, band interpolation and Boltzmann transport, 3 runs (4 atoms, 8 bands): from 6 s (528 irreducible k-points) to 7 s (216 irreducible k-points) on 4 vCPUs (AMD EPYC), summing to 20 s.", "Together these used 23 vCPU-minutes."]}}